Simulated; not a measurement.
{"material": "amorphous SiO₂/largely crystalline HfO₂ with an oxide layer of 75% Zr and 25% Ti", "family": "dipole layers between amorphous silica and largely crystalline hafnia", "design": {"dopant": "Zr", "codopant": "Ti", "share": 25}, "added_cations_1e14_per_cm2": {"Ti": 1.81, "Zr": 5.44}, "method": "Learned potentials made this structure. NEP89 quenched the two films, and PET-MAD relaxed them, and then, with every mass set to 25 u, melted the middle of the stack at 5000 K, held it at 3200 K for 4.5 ps, cooled it to 1400 K in 9 ps and then to 100 K, and relaxed it. r²SCAN at 500 eV (PAW, Γ point, dipole correction) then relaxed it for up to 12 steps, towards 0.12 eV/Å. Atoms tagged 0 stayed where the potentials put them, and those tagged 2 moved as one body. The undoped stacks' and crystalline oxides' values were calculated beforehand in the DFT code, with the same PAW files. A threshold shift is the vacuum step of a blank, which is the same stack with a layer of HfO₂, less this stack's.", "check_against_measurements": "This method missed its check: for six elements, differences between mean shifts were 0.32 V off, where 0.25 was allowed and predicting no change gives 0.44. That supports a large change's direction, and not its size. The other quantities are unchecked. Measured with Ti alone, in other stacks: about +0.25 V for 1 nm of its oxide (Maeng et al., Applied Physics Letters 96, 082905, 2010). No measured shift was compared for Zr.", "limits": "There is no silicon channel, gate metal or fixed charge, and the layer was put at the interface by hand. The potentials have no explicit long-range electrostatics. PET-MAD's energies favour large dipoles more than r²SCAN's do, so it probably exaggerates differences between layers. The slab's free faces can set its gap. The melt's height is fixed by an assumed volume for each oxide, which the added thickness mostly repeats.", "note": "This is one small glass. Its step scatters from glass to glass by 0.6 to 1.2 V, depending on the layer, so only the mean of many is a prediction. A state's shares are as the DFT code divides it among the atoms, and another division would give other shares.", "zero_of_the_shifts": "The blank only adds HfO₂ to HfO₂, which should shift nothing, yet its vacuum step lies 0.26 ± 0.05 V from that of the stack with no layer, for an unknown cause. So the zero of these shifts is unsure by about that much, and those from the blank were mostly more negative than the measured ones. This layer's mean shift is negative from the blank and positive from the stack with no layer, so the calculation doesn't show which way it moves a threshold.", "threshold_shift_of_all_cells_V": {"mean": -0.047, "standard_error": 0.061, "cells": 127, "mean_from_the_stack_with_no_layer": 0.218}, "r2SCAN": {"vacuum_step_hafnia_less_silica_eV": -1.596, "slab_gap_eV": 3.585, "highest_filled_state_shares": {"Si": 0.02, "O": 0.95, "Hf": 0.0, "Ti": 0.0, "Zr": 0.02}, "lowest_empty_state_shares": {"Si": 0.01, "O": 0.18, "Hf": 0.02, "Ti": 0.73, "Zr": 0.07}, "threshold_shift_V": 0.177, "largest_force_left_eV_per_angstrom": 0.067, "dopants": {"Ti": {"effective_coordination_number": 4.0, "oxygen_bond_angstrom": 1.858, "share_of_its_oxygens_on_Si": 0.3, "share_of_its_oxygens_on_Hf": 0.4}, "Zr": {"effective_coordination_number": 4.74, "oxygen_bond_angstrom": 2.056, "share_of_its_oxygens_on_Si": 0.48, "share_of_its_oxygens_on_Hf": 0.45}}, "Si_O_Si_bridges": 40, "oxygens_on_one_Si": 17, "O_O_bonds": 0}, "structure_from_the_learned_potentials": {"cell_angstrom": [10.5, 10.5, 29.0], "elements": "Si O O Si Si Si Si O O Si Si O Si O O O O O O Si O O Si O O O O Si O Si O Si O O O O O O Si O O O Si O Si O Si Si O Si O Si Si O O Si O O O O O O O Si O Si O O O O O O O O O Hf Hf Hf O O O Hf O Hf O Hf O Hf Hf Hf O O O Hf O O Hf Hf O O Hf Hf O O O Hf O O Hf O O Hf O O O O O Hf Hf O O Hf O O Hf O O Hf Hf O O O O O O O O O O O Hf O O O O Ti O O O Zr O O Zr O Zr O O O O Ti O Zr Zr O Zr O O O", "tags": "000110000011010101110110011001011111011101001111100011011110010010101010121212222212222122112112112121211122111211212122112212222111211211211122111111111111111111111111", "positions_angstrom": [[0.76, 0.581, 5.838], [4.452, 4.374, 8.004], [8.65, 3.185, 6.727], [3.653, 3.758, 12.07], [9.029, 4.289, 10.487], [4.683, 7.5, 6.537], [5.706, 1.906, 5.93], [0.191, 9.733, 6.545], [2.17, 0.05, 5.186], [8.631, 1.666, 6.138], [7.84, 7.082, 10.608], [4.407, 7.765, 10.58], [9.533, 9.768, 7.687], [4.209, 2.765, 14.954], [4.379, 6.017, 5.925], [7.413, 0.382, 14.66], [1.183, 1.844, 6.763], [1.578, 0.595, 11.058], [7.545, 3.8, 11.111], [6.728, 3.259, 12.534], [5.341, 3.475, 5.666], [5.039, 9.845, 9.347], [9.809, 3.143, 12.859], [3.704, 10.429, 7.44], [3.813, 7.754, 7.893], [3.806, 10.14, 12.204], [2.876, 4.867, 13.005], [9.352, 4.511, 7.331], [2.787, 3.875, 6.027], [0.622, 8.615, 18.887], [4.206, 8.718, 5.547], [9.506, 8.871, 12.11], [10.382, 9.978, 9.101], [9.433, 4.663, 13.318], [7.034, 4.159, 13.904], [5.248, 3.885, 12.209], [7.197, 1.58, 5.388], [8.954, 5.898, 10.899], [3.566, 3.448, 9.103], [6.819, 6.921, 11.857], [8.646, 0.603, 7.38], [4.334, 0.101, 15.34], [1.56, 3.396, 6.975], [2.054, 3.38, 8.52], [3.872, 8.578, 9.313], [0.627, 1.219, 16.329], [2.455, 5.503, 14.429], [2.59, 0.715, 12.363], [2.348, 9.095, 9.531], [7.62, 7.162, 7.686], [9.89, 1.242, 5.145], [4.726, 0.668, 8.471], [7.648, 0.585, 13.011], [1.946, 0.321, 13.819], [8.622, 8.436, 7.683], [1.063, 9.776, 10.242], [7.138, 6.865, 9.187], [4.061, 1.887, 9.36], [3.411, 4.175, 10.518], [9.582, 4.357, 8.927], [0.354, 4.46, 6.696], [7.419, 6.383, 15.121], [4.675, 0.869, 5.211], [4.265, 4.461, 6.38], [0.483, 8.842, 11.446], [3.661, 10.243, 5.815], [5.174, 7.682, 13.875], [8.454, 5.859, 7.102], [4.78, 6.766, 18.385], [5.608, 1.663, 7.548], [3.104, 2.262, 12.361], [6.298, 7.531, 6.799], [7.69, 1.737, 19.882], [6.576, 1.639, 23.853], [7.645, 5.109, 20.104], [5.138, 1.638, 22.327], [6.32, 1.752, 18.389], [10.394, 5.134, 22.323], [6.25, 10.387, 22.04], [9.021, 5.132, 23.791], [3.725, 6.894, 21.848], [10.388, 1.638, 22.324], [10.108, 5.194, 20.136], [5.136, 8.64, 22.333], [3.723, 10.391, 21.845], [7.724, 10.387, 23.425], [8.983, 3.378, 21.84], [3.426, 3.425, 19.719], [7.726, 6.886, 23.425], [7.727, 3.383, 23.423], [1.669, 8.623, 16.183], [9.56, 9.13, 15.67], [3.765, 8.643, 23.805], [0.21, 3.35, 15.91], [5.83, 5.029, 16.543], [8.976, 6.888, 21.84], [3.753, 0.022, 19.608], [8.825, 0.022, 19.699], [1.324, 8.638, 23.852], [7.708, 8.826, 19.658], [2.474, 6.888, 23.43], [9.019, 3.482, 19.634], [6.259, 3.386, 22.032], [0.114, 10.14, 18.512], [8.415, 2.183, 12.805], [7.701, 4.274, 15.897], [1.01, 3.386, 22.032], [6.582, 5.134, 23.853], [1.124, 1.57, 18.451], [2.713, 0.266, 17.865], [7.598, 3.669, 18.028], [2.475, 3.386, 23.426], [4.866, 5.101, 20.274], [4.744, 8.665, 20.135], [1.003, 6.888, 22.039], [9.589, 5.099, 16.097], [1.001, 10.389, 22.039], [8.858, 6.778, 19.709], [2.471, 10.389, 23.429], [9.017, 8.638, 23.795], [1.974, 4.336, 15.518], [6.072, 8.431, 18.446], [3.766, 1.638, 23.801], [3.732, 3.384, 21.844], [6.198, 5.168, 18.693], [6.251, 6.889, 22.042], [1.33, 5.135, 23.852], [10.388, 8.639, 22.325], [5.143, 5.135, 22.328], [8.817, 2.584, 15.69], [10.206, 1.655, 20.14], [10.188, 8.494, 20.247], [8.973, 10.389, 21.838], [2.403, 5.15, 19.586], [4.931, 1.659, 20.109], [6.577, 8.637, 23.855], [2.172, 8.416, 19.309], [4.95, 3.454, 18.317], [1.324, 1.641, 23.854], [1.29, 6.594, 14.432], [3.4, 6.791, 19.815], [8.054, 0.43, 17.762], [3.77, 5.137, 23.797], [9.017, 1.633, 23.798], [6.718, 9.976, 12.221], [5.564, 6.889, 15.416], [0.361, 2.678, 13.949], [8.569, 8.496, 10.795], [2.398, 1.644, 20.032], [2.326, 10.423, 15.727], [7.416, 6.783, 18.243], [5.418, 10.411, 18.349], [0.093, 7.485, 15.81], [2.536, 3.038, 17.777], [3.919, 3.948, 16.414], [6.243, 2.118, 16.377], [10.313, 3.108, 18.036], [3.813, 5.858, 15.328], [9.13, 10.322, 12.726], [5.466, 1.382, 14.903], [10.381, 7.432, 18.021], [8.946, 0.48, 15.993], [8.11, 6.102, 13.27], [10.145, 3.397, 11.267], [5.194, 8.73, 12.166], [6.193, 1.73, 13.029], [5.785, 8.275, 16.48], [9.338, 7.703, 13.248]]}, "structure_after_r2SCAN": {"cell_angstrom": [10.5, 10.5, 29.0], "elements": "Si O O Si Si Si Si O O Si Si O Si O O O O O O Si O O Si O O O O Si O Si O Si O O O O O O Si O O O Si O Si O Si Si O Si O Si Si O O Si O O O O O O O Si O Si O O O O O O O O O Hf Hf Hf O O O Hf O Hf O Hf O Hf Hf Hf O O O Hf O O Hf Hf O O Hf Hf O O O Hf O O Hf O O Hf O O O O O Hf Hf O O Hf O O Hf O O Hf Hf O O O O O O O O O O O Hf O O O O Ti O O O Zr O O Zr O Zr O O O O Ti O Zr Zr O Zr O O O", "tags": "000110000011010101110110011001011111011101001111100011011110010010101010121212222212222122112112112121211122111211212122112212222111211211211122111111111111111111111111", "positions_angstrom": [[0.76, 0.581, 5.838], [4.452, 4.374, 8.004], [8.65, 3.185, 6.727], [3.683, 3.753, 11.995], [9.145, 4.256, 10.483], [4.683, 7.5, 6.537], [5.706, 1.906, 5.93], [0.191, 9.733, 6.545], [2.17, 0.05, 5.186], [8.631, 1.666, 6.138], [7.933, 7.069, 10.589], [4.495, 7.768, 10.566], [9.533, 9.768, 7.687], [4.439, 2.754, 14.628], [4.379, 6.017, 5.925], [7.592, 0.449, 14.598], [1.183, 1.844, 6.763], [1.616, 0.59, 11.017], [7.692, 3.718, 11.103], [6.727, 3.346, 12.431], [5.341, 3.475, 5.666], [5.098, 9.841, 9.316], [10.038, 3.071, 12.811], [3.704, 10.429, 7.44], [3.813, 7.754, 7.893], [3.944, 10.184, 12.094], [3.018, 4.874, 12.964], [9.352, 4.511, 7.331], [2.787, 3.875, 6.027], [0.969, 8.684, 18.665], [4.206, 8.718, 5.547], [9.711, 8.761, 12.104], [10.406, 9.965, 9.092], [9.55, 4.54, 13.378], [7.122, 4.206, 13.773], [5.286, 3.888, 12.028], [7.197, 1.58, 5.388], [9.025, 5.858, 10.91], [3.564, 3.447, 9.085], [6.94, 6.927, 11.852], [8.646, 0.603, 7.38], [4.537, 0.093, 15.178], [1.56, 3.396, 6.975], [2.054, 3.38, 8.52], [3.93, 8.577, 9.305], [0.935, 1.286, 16.187], [2.749, 5.503, 14.418], [2.681, 0.702, 12.277], [2.422, 9.122, 9.493], [7.62, 7.162, 7.686], [9.89, 1.242, 5.145], [4.726, 0.668, 8.471], [7.889, 0.579, 12.938], [2.069, 0.246, 13.724], [8.622, 8.436, 7.683], [1.127, 9.77, 10.191], [7.186, 6.858, 9.2], [4.059, 1.888, 9.358], [3.384, 4.209, 10.475], [9.582, 4.357, 8.927], [0.354, 4.46, 6.696], [7.689, 6.441, 14.977], [4.675, 0.869, 5.211], [4.265, 4.461, 6.38], [0.653, 8.773, 11.39], [3.661, 10.243, 5.815], [5.313, 7.746, 13.815], [8.454, 5.859, 7.102], [5.147, 6.874, 18.187], [5.608, 1.663, 7.548], [3.165, 2.253, 12.265], [6.298, 7.531, 6.799], [8.058, 1.832, 19.721], [6.944, 1.742, 23.666], [8.02, 5.183, 19.906], [5.505, 1.74, 22.141], [6.659, 1.853, 18.255], [10.761, 5.236, 22.136], [6.618, 10.489, 21.854], [9.388, 5.235, 23.605], [4.092, 6.996, 21.661], [10.756, 1.74, 22.138], [10.478, 5.279, 19.96], [5.503, 8.742, 22.146], [4.09, 10.494, 21.658], [8.091, 10.489, 23.238], [9.35, 3.48, 21.653], [3.789, 3.515, 19.551], [8.094, 6.988, 23.239], [8.094, 3.485, 23.236], [1.833, 8.648, 16.17], [9.746, 9.117, 15.607], [4.132, 8.746, 23.618], [0.524, 3.391, 15.757], [6.185, 5.092, 16.401], [9.344, 6.99, 21.654], [4.109, 0.099, 19.432], [9.184, 0.112, 19.514], [1.692, 8.741, 23.666], [8.062, 8.939, 19.485], [2.841, 6.99, 23.243], [9.388, 3.569, 19.444], [6.627, 3.489, 21.845], [0.444, 10.212, 18.32], [8.826, 1.987, 12.747], [8.04, 4.342, 15.745], [1.377, 3.488, 21.846], [6.949, 5.236, 23.666], [1.49, 1.637, 18.305], [3.027, 0.289, 17.719], [7.956, 3.733, 17.832], [2.843, 3.488, 23.24], [5.225, 5.241, 20.102], [5.102, 8.753, 19.953], [1.37, 6.99, 21.852], [9.906, 5.212, 15.987], [1.368, 10.491, 21.852], [9.235, 6.873, 19.526], [2.839, 10.491, 23.242], [9.384, 8.74, 23.609], [2.313, 4.316, 15.481], [6.435, 8.536, 18.264], [4.134, 1.741, 23.615], [4.099, 3.487, 21.657], [6.56, 5.278, 18.524], [6.619, 6.991, 21.855], [1.697, 5.238, 23.666], [10.755, 8.741, 22.138], [5.51, 5.238, 22.142], [9.098, 2.642, 15.553], [10.574, 1.743, 19.959], [10.558, 8.594, 20.061], [9.34, 10.491, 21.652], [2.78, 5.231, 19.36], [5.297, 1.742, 19.937], [6.944, 8.739, 23.669], [2.51, 8.468, 19.116], [5.348, 3.568, 18.227], [1.691, 1.744, 23.667], [1.611, 6.618, 14.436], [3.768, 6.874, 19.621], [8.38, 0.558, 17.574], [4.137, 5.239, 23.611], [9.384, 1.735, 23.611], [6.895, 10.003, 12.168], [5.848, 6.948, 15.317], [0.709, 2.716, 13.826], [8.738, 8.429, 10.8], [2.759, 1.717, 19.885], [2.535, 10.395, 15.623], [7.781, 6.891, 18.077], [5.762, 10.511, 18.175], [0.262, 7.429, 15.699], [2.997, 3.013, 17.628], [4.381, 3.84, 16.236], [6.259, 2.271, 16.254], [10.712, 3.199, 17.872], [4.156, 5.809, 15.237], [9.302, 10.144, 12.804], [5.656, 1.38, 14.746], [10.669, 7.465, 17.896], [9.245, 0.501, 15.797], [8.317, 6.053, 13.152], [10.326, 3.455, 11.234], [5.338, 8.781, 12.1], [6.469, 1.783, 12.887], [6.162, 8.376, 16.305], [9.643, 7.568, 13.224]]}, "run_times": ["melt and quench of 2 cells with the learned potential PET-MAD, 64 runs (168 atoms): 2,771 to 4,837 s each on 4 vCPUs (AMD EPYC, Intel Xeon).", "r²SCAN relaxation, 128 runs (168 atoms): 106 to 725 s each on 16 vCPUs (AMD EPYC, Intel Xeon).", "HSE06 single point, 4 runs (168 atoms): 511 to 561 s each on 16 vCPUs (AMD EPYC)."]}